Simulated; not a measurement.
{"formula": "MnRu5Si4", "space_group": "P4/mmm", "property": "relaxed structure and formation energy", "method": {"name": "r²SCAN", "program": "dft", "known_error": "On magnetic metals in our tests, it missed measured formation enthalpies by 0.08 eV per atom and volumes by 2% on average. Its competing phases and elements may have used any of our builds. Put on one zero, their energies agreed within 0.13 meV per atom in nine of ten, but about one magnetic run in fifty ended in another state."}, "notes": ["A learned potential took the relaxation's first steps, and DFT finished it. No distortion of lower symmetry was looked for, except any that an order of spins or orbitals brings, so the crystal may be unstable against one.", "The hull is built from a list of measured and predicted phases of these elements, in the same method. Most of those were relaxed by a learned potential and then loosely by DFT, which in a few left the potential's cell as it was.", "In our tests the cohesive energies of 22 transition metals missed by 0.4 eV per atom on average, and a compound carries its elements' errors in proportion.", "The states at the Fermi level are averaged over about 0.1 eV.", "A label such as Ru1 counts that element's sites, in the structure's order.", "The formation energy is relative to antiferromagnetic δ-Mn (lower in r²SCAN than its usual form), hcp Ru and diamond Si.", "Our list of phases has no other structure of this formula, so none was compared.", "r²SCAN can give a metal moments that are too large, or that the real one lacks, and can choose the wrong order."], "caution": "Some of these results are doubtful; see the notes after them.", "structure": {"cell": {"a": 2.916, "c": 14.809}, "sites": [["Mn", "1a", 0, 0, 0], ["Ru", "1d", 0.5, 0.5, 0.5], ["Ru", "2h", 0.5, 0.5, 0.112], ["Ru", "2h", 0.5, 0.5, 0.3051], ["Si", "2g", 0, 0, 0.201], ["Si", "2g", 0, 0, 0.4007]], "relaxed_in": "r²SCAN", "before_relaxation": {"source": "a calculated one from the Alexandria database", "space_group": "P4/mmm", "cell": {"a": 2.945, "c": 14.836}, "sites": [["Mn", "1a", 0, 0, 0], ["Ru", "1d", 0.5, 0.5, 0.5], ["Ru", "2h", 0.5, 0.5, 0.1086], ["Ru", "2h", 0.5, 0.5, 0.3035], ["Si", "2g", 0, 0, 0.2002], ["Si", "2g", 0, 0, 0.4003]]}}, "values": {"formation_energy_eV_per_atom": -0.594, "energy_above_hull_meV_per_atom": 36, "cohesive_energy_eV_per_atom": 5.93, "band_gap_eV": 0.0, "states_at_fermi_level_per_eV_per_atom": 0.28, "unenhanced_sommerfeld_coefficient_mJ_per_K2_per_mol_of_atoms": 0.67, "density_g_per_cm3": 8.87, "volume_Å3_per_atom": 12.6, "magnetic_order": "antiferromagnetic", "kind_of_order_is_decided_in_this_method": true, "net_moment_μB_per_formula_unit": 0.0, "dimensions_of_bonding": 3, "is_polar": false, "nearest_neighbours_Å": {"Ru–Si": 2.45, "Mn–Ru": 2.65}, "neighbours": {"Mn": "8 Ru at 2.65 Å, 4 Mn at 2.92 Å and 2 Si at 2.98 Å", "Ru1": "8 Si at 2.53 Å and 6 Ru (2 at 2.89 and 4 at 2.92 Å)", "Ru2": "4 Si at 2.45 Å, 4 Mn at 2.65 Å and 5 Ru (1 at 2.86 and 4 at 2.92 Å)", "Ru3": "8 Si (4 at 2.50 and 4 at 2.58 Å) and 6 Ru (1 at 2.86, 1 at 2.89 and 4 at 2.92 Å)", "Si1": "8 Ru (4 at 2.45 and 4 at 2.58 Å), 5 Si (4 at 2.92 and 1 at 2.96 Å) and 1 Mn at 2.98 Å", "Si2": "8 Ru (4 at 2.50 and 4 at 2.53 Å) and 6 Si (4 at 2.92, 1 at 2.94 and 1 at 2.96 Å)"}, "lowest_mixture_of_other_formulas": [{"formula": "MnRu4Si3", "space_group": "Im-3m", "share_of_atoms": 0.8, "formation_energy_eV_per_atom": -0.624, "structure_is_from": "our own calculations"}, {"formula": "RuSi", "space_group": "P2_13", "share_of_atoms": 0.2, "formation_energy_eV_per_atom": -0.66, "structure_is_from": "the Materials Project"}], "energy_above_that_mixture_meV_per_atom": 36}, "notes_on_the_results": {"notes": ["In its magnetic order, a distortion shifts atoms by up to 0.02 Å, which is averaged out in the structure that is given.", "Its electrons could fill whole bands, but these overlap the next by at least 1.26 eV."]}, "run_times": {"relaxation_and_ground_state": ["The learned potential PET-OMat, first guess at the structure, which DFT may not use (10 atoms): 10 s on 4 vCPUs (AMD EPYC).", "r²SCAN single point, 6 runs (10 atoms, spin-polarised): from 9 s (64 k-points) to 24 s (676 k-points) on 4 vCPUs (AMD EPYC), summing to 96 s.", "r²SCAN single point, 13 runs (spin-polarised): from 9 s (20 atoms, 200 k-points, light settings) to 2.0 min (40 atoms, 192 k-points) on 16 vCPUs, summing to 7.3 min.", "r²SCAN relaxation, 9 runs (spin-polarised, 5 steps): from 12 s (10 atoms, 324 k-points) to 2.6 min (40 atoms, 192 k-points) on 16 vCPUs (AMD EPYC), summing to 7.1 min.", "r²SCAN single point with band energies (40 atoms, 192 k-points, bands at 138 k-points, spin-polarised): 3.8 min on 16 vCPUs (AMD EPYC).", "Together these used 5.0 vCPU-hours."]}}